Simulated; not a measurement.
{"formula": "Sr2Pb2EuCu3O8", "space_group": "P4/mmm", "property": "Bader charges", "method": {"name": "r²SCAN+U (U = 3 eV on Cu), with Bader's analysis of the density", "program": "our DFT code", "known_error": "In our tests on over 100 crystals, our DFT code's and VASP's mean charges of an element differed by 0.01 e in the median, and by about 0.3 e at most, in perchlorates, where our DFT code's match a calculation with all the electrons."}, "notes": ["Sites are numbered by element in the order of the structure's list, and are given only where an element's atoms differ by 0.05 e or more.", "A Bader charge is not an oxidation state: in a salt it's usually smaller, and in an alloy it also counts how the atoms share the space.", "Our own script averages the atoms' charges, and gives any maximum of the density on a bond between two like atoms of a non-metal or metalloid to those atoms.", "The values leave out spin–orbit coupling.", "The remaining notes are on the crystal's structure and ground state.", "r²SCAN puts Eu's filled 4f levels too high, which narrows the gap of a compound of divalent Eu or closes it, and its volume can be 5% too small. It also binds trivalent Eu too weakly, by about 0.6 eV for each Eu atom beyond its usual error, in our test against measurement.", "Beside the open 4f shell of trivalent Ce, Eu or Yb, the gap in r²SCAN+U usually opens at the 4f levels, and was 4 to 8 times too narrow in our tests on five oxides.", "r²SCAN+U can choose the wrong magnetic order, or give one to a crystal that really has none.", "Where Cu is beyond divalent, the gap and the moments can be false: r²SCAN with a U gave both to LaCuO₃, whose films are paramagnetic metals (Wang et al., arXiv:2504.07369, 2025)."], "caution": "The crystal's structure or ground state is in some doubt; see the notes after the results.", "values": {"mean_charges_e": {"Sr": 1.62, "Pb": 1.17, "Eu": 2.04, "Cu": 0.91, "O": -1.29}, "charges_of_unlike_sites_e": {"Cu1": 0.5, "Cu2": 1.11, "O1": -1.26, "O2": -1.36, "O3": -1.28}, "mean_basin_volumes_Å3": {"Sr": 16.4, "Pb": 22.3, "Eu": 14.1, "Cu": 11.5, "O": 13.2}}, "structure": {"cell": {"a": 3.822, "c": 15.867}, "sites": [["Sr", "2g", 0, 0, 0.2209], ["Pb", "2h", 0.5, 0.5, 0.3868], ["Eu", "1a", 0, 0, 0], ["Cu", "1b", 0, 0, 0.5], ["Cu", "2h", 0.5, 0.5, 0.1073], ["O", "2g", 0, 0, 0.3828], ["O", "2h", 0.5, 0.5, 0.2515], ["O", "4i", 0, 0.5, 0.0948]], "relaxed_in": "r²SCAN+U (U = 3 eV on Cu)", "starting_structure": "a calculated one from the Materials Project"}, "ground_state": {"method": "r²SCAN+U", "program": "our DFT code", "energy_above_hull_meV_per_atom": 6, "magnetic_order": "antiferromagnetic"}, "notes_on_the_results": {"notes": ["The remaining notes are on the crystal's structure and ground state.", "Its Eu has a moment of about 6 μB, which marks it as trivalent, or nearly so. The real trivalent ion has no moment in its ground state, since its orbital moment, which is left out here, cancels its spin. r²SCAN+U also puts its one empty majority-spin 4f level at or just above the Fermi level, which closes any real gap or makes it far too narrow.", "The ground state's band edges weren't searched for again with spin–orbit coupling, so its gap with that may be too wide."]}, "run_times": {"this_property": ["Our DFT code, r²SCAN+U single point with Bader charges (32 atoms, 100 k-points, spin-polarised): 81 s on 16 vCPUs (AMD EPYC)."]}}